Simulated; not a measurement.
{"formula": "Sr2MgRh4Ga3", "space_group": "P-4m2", "property": "optical response and colour of a metal", "method": {"name": "r²SCAN", "program": "dft", "known_error": "In our tests on 21 metals, its reflectance near 633 nm missed the measured one by 4 percentage points in the median, but by 19 to 28 in copper, TiN and AuAl₂, and in an earlier test by 38 in VN."}, "notes": ["The spectrum is that of independent particles, without local fields or spin–orbit coupling. The free electrons' damping isn't calculated, but taken as 0.1 eV. The transitions between bands are smeared by 0.1 eV, and their lifetimes, which would smooth peaks and dips, are left out.", "A reflectance is a flat surface's at normal incidence, and the colour is that of its mirror reflection in daylight. They and ε are means over polarisations. The film is free-standing and has that mean ε, and the sunlight is AM1.5G. The sphere is far smaller than the wavelength, and a value for a range is a mean over photon energy.", "The lowest plasmon is taken as the first energy at which ε₁ rises through zero with an ε₂ under 2, or under 5 if that zero is sharp. The strongest peak of energy loss can lie far higher. Over 8 eV ε₁ often grazes zero, so the plasmon can be many eV wide, and another zero could have counted. Its energy hasn't been tested against measurement."], "structure": {"cell": {"a": 4.34, "c": 10.234}, "sites": [["Sr", "2g", 0, 0.5, 0.262], ["Mg", "1a", 0, 0, 0], ["Rh", "1c", 0.5, 0.5, 0.5], ["Rh", "1d", 0, 0, 0.5], ["Rh", "2g", 0, 0.5, 0.8668], ["Ga", "1b", 0.5, 0.5, 0], ["Ga", "2g", 0, 0.5, 0.6183]], "relaxed_in": "r²SCAN", "starting_structure": "a calculated one from the Alexandria database"}, "values": {"unscreened_plasma_energy_of_free_electrons_eV": 3.21, "least_unscreened_plasma_energy_over_polarisations_eV": 2.57, "polarisation_of_plasmon_and_onset": "across c", "lowest_plasmon_eV": 12.45, "interband_onset_eV": null, "reflectance_percent": {"450 nm": 53, "550 nm": 58, "633 nm": 59, "650 nm": 60}, "permittivity_at_633_nm": {"ε1": -5.6, "ε2": 18}, "interband_ε2": {"0.5 eV": 76, "0.75 eV": 62, "1 eV": 32, "1.25 eV": 27, "1.5 eV": 26, "2 eV": 18, "3 eV": 11, "5 eV": 3.6}, "plasmonic_quality_−ε1/ε2_at_633_nm": 0.3, "colour_CIELAB": {"L*": 80, "a*": 1, "b*": 4, "C*": 4}, "sunlight_absorbed_by_an_opaque_piece_percent": 39, "daylight_through_a_10_nm_film_percent": 28, "width_of_hyperbolic_range_eV": 0.0, "absorption_of_a_small_sphere_in_water_um2_per_um3": {"400 to 700 nm": 20, "700 to 1350 nm": 5.4}, "mean_interband_ε2_from_800_to_2500_nm": 41}, "ground_state": {"method": "r²SCAN", "program": "dft", "energy_above_hull_meV_per_atom": 50, "magnetic_order": "none"}, "notes_on_the_results": {"notes": ["The free electrons' plasma energy is 3.21 eV (3.5 across c and 2.6 along c). The plasmon is given for light polarised across c, where the crystal conducts best. That polarisation's ε₁ first rises through zero at 1.25 eV, but with an ε₂ of 22 that is too damped to count as a plasmon. The lowest zero that is sharp, or has little loss, is the plasmon at 12.45 eV.", "For light polarised across c, the ε₂ of the transitions between bands is already over 1 at 0.3 eV, the lowest energy that is looked at, so no onset is given. A clear window, in which it stays under 1 just above the plasmon, is looked for only where the plasmon lies under 5 eV.", "At 633 nm, depending on the polarisation, it reflects 58% across c and 63% along c, a contrast of 6 points by the unrounded values.", "Between 0.5 and 5 eV, a small sphere of it in water absorbs with its most prominent peak at 4.76 eV, where its cross-section for each volume is 111 μm² per μm³ and ε is −1.9 + 3.5i for the polarisation that absorbs most. The sphere's plasmon needs ε₁ near −3.5 and a small ε₂.", "From 0.3 eV, the lowest energy that is looked at, to 0.78 eV, ε₁ is negative for one polarisation and positive for another, and that is the widest of several such stretches. But to count as hyperbolic it has to be larger in size than ε₂ in both, and no such range is 0.05 eV wide. Within that stretch it comes nearest at 0.64 eV, where ε is −17 + 67i across c and 16 + 74i along c."]}, "run_times": {"this_property": ["r²SCAN single point with independent-particle optics (10 atoms, 294 k-points, 147-point k-mesh for the optics, 156 bands, k·p interpolation between the k-points): 1.9 min on 4 vCPUs (AMD EPYC)."]}}